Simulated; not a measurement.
{"formula": "Sc3Cu4Ga2", "space_group": "C2/m", "property": "plasma frequency and Fermi velocity", "method": {"name": "r²SCAN", "program": "The DFT code and BoltzTraP2 26.3.1", "known_error": "In our tests on 28 metals, its plasma frequencies missed the measured ones by 13% in the median and were mostly too high, most of all in the magnets Fe and FeSn, at 1.7 and 2.6 times the measured."}, "notes": ["BoltzTraP2 interpolated the bands from 1101 irreducible k-points. The sums over the Fermi surface are at 300 K, without spin–orbit coupling. The plasma frequency is Drude's, unscreened. All electrons are taken to have one mean free path λ, which isn't calculated. Correlations that make electrons heavier are left out."], "values": {"plasma_frequency_eV": 4.2, "rms_fermi_velocity_1e5_m_per_s": 4.78, "resistivity_times_mean_free_path_1e-16_ohm_m2": 14.0, "lowest_plasma_frequency_eV": 3.45, "highest_plasma_frequency_eV": 4.59, "resistivity_times_mean_free_path_along_best_axis_1e-16_ohm_m2": 11.7, "resistivity_times_mean_free_path_along_worst_axis_1e-16_ohm_m2": 21.5}, "structure": {"cell": {"a": 9.718, "b": 4.2, "c": 7.915, "beta": 116.52}, "sites": [["Sc", "2a", 0, 0, 0], ["Sc", "4i", 0.3464, 0, 0.3167], ["Cu", "4i", 0.0742, 0, 0.4072], ["Cu", "4i", 0.2732, 0, 0.9382], ["Ga", "4i", 0.3635, 0, 0.6975]], "relaxed_in": "r²SCAN", "starting_structure": "a calculated one from the Alexandria database"}, "ground_state": {"method": "r²SCAN", "program": "dft", "energy_above_hull_meV_per_atom": 32, "magnetic_order": "none"}, "notes_on_the_results": {"notes": ["The plasma frequency is 4.59 eV along b, 4.47 at 6° from the normal to the bc plane and 3.45 at 6° from c, with a root mean square of 4.20. On their own k-mesh, these sums have 0.48 states per eV and atom at the Fermi level.", "The resistivity times λ is 11.7 × 10⁻¹⁶ Ω m² along b, 12.1 at 6° from the normal to the bc plane and 21.5 at 6° from c, with a harmonic mean of 14.0."]}, "run_times": {"this_property": ["r²SCAN single point with band energies, 5 runs (9 atoms, 375 k-points): from 13 s (bands at 164 k-points) to 26 s (bands at 1,101 k-points) on 16 vCPUs (AMD EPYC), summing to 90 s.", "BoltzTraP2, band interpolation and Boltzmann transport, 3 runs (9 atoms, 6 bands): from 4 s (164 irreducible k-points) to 7 s (1,101 irreducible k-points) on 4 vCPUs (Intel Xeon), summing to 16 s.", "Together these used 25 vCPU-minutes."]}}